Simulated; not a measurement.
{"formula": "PbC10N2H8Br2", "space_group": "C2/m", "property": "Seebeck coefficient against doping and temperature", "of": {"carriers": "electrons"}, "method": {"name": "Boltzmann equation at a constant relaxation time, on r²SCAN's bands with spin–orbit coupling and without rVV10", "program": "The DFT code and BoltzTraP2 26.3.1", "known_error": "In our only tests with gaps over 1 eV in r²SCAN, on three oxides and TiCoSb, whose gaps reach 2.2 eV, it fell short of all 14 measured coefficients, typically by a third. Our checks add no k-points between the lines that a note describes, so a value can occasionally be off by several times what they show, above all where many bands cross near an edge, as in a supercell."}, "notes": ["Each mass is that of one parabolic band with as many electrons and the same conductivity or Seebeck coefficient.", "The values without an axis are for grains of all orientations side by side. In so low a symmetry the axes are the conductivity's principal ones, which are found anew at each doping and temperature.", "While one sign of carrier conducts, the coefficient depends on how the relaxation time changes with energy, and not on its length. The second set of values has scattering in proportion to the density of states, which in doped crystals missed measurements by more, nearly always falling short, and sometimes had the wrong sign.", "The highest power factor is sought among the dopings of 10¹⁷ to 10²¹ per cm³ that give the coefficient the carriers' own sign, and leave the Fermi level within 0.5 eV of the gap.", "Doping only moves the Fermi level in the static crystal's bands, which is crude at 10²¹ per cm³. Phonon drag and polarons are left out, and whether the crystal can be so doped or so heated isn't calculated.", "The remaining notes are on the crystal's structure and ground state.", "Without spin–orbit coupling, the gap in r²SCAN+rVV10 of a halide of Tl or Pb is typically about 10% too narrow."], "values": {"net_doping_per_cm3": [1e+18, 1e+19, 1e+20, 1e+21], "seebeck_coefficient_microvolt_per_K": {"300 K": [-627, -429, -234, -60], "600 K": [-692, -494, -295, -97], "900 K": [-717, -519, -320, -115]}, "seebeck_coefficient_with_scattering_by_density_of_states_microvolt_per_K": {"300 K": [-577, -379, -185, -8], "600 K": [-650, -451, -253, -56], "900 K": [-685, -487, -288, -84]}, "seebeck_coefficient_by_axis_microvolt_per_K": {"best conducting": {"300 K": [-622, -423, -228, -47], "600 K": [-683, -484, -286, -85], "900 K": [-709, -510, -311, -105]}, "second": {"300 K": [-622, -424, -229, -51], "600 K": [-683, -484, -286, -91], "900 K": [-710, -512, -313, -117]}, "third": {"300 K": [-664, -466, -272, -106], "600 K": [-733, -534, -336, -130], "900 K": [-746, -547, -347, -129]}}, "conductivity_over_relaxation_time_1e18_per_ohm_m_s": {"300 K": [0.0087, 0.086, 0.83, 5.4], "600 K": [0.0051, 0.051, 0.49, 3.5], "900 K": [0.0033, 0.033, 0.32, 2.4]}, "conductivity_over_relaxation_time_by_axis_1e18_per_ohm_m_s": {"best conducting": {"300 K": [0.014, 0.14, 1.3, 7.9], "600 K": [0.0076, 0.075, 0.72, 4.9], "900 K": [0.0047, 0.047, 0.45, 3.3]}, "second": {"300 K": [0.0088, 0.088, 0.84, 5.1], "600 K": [0.0049, 0.048, 0.46, 3.2], "900 K": [0.003, 0.03, 0.29, 2.2]}, "third": {"300 K": [0.0034, 0.034, 0.34, 3.2], "600 K": [0.0028, 0.028, 0.28, 2.4], "900 K": [0.0022, 0.021, 0.21, 1.8]}}, "fermi_level_above_the_conduction_band_bottom_eV": {"300 K": [-0.13, -0.07, -0.01, 0.09], "600 K": [-0.33, -0.21, -0.08, 0.06], "900 K": [-0.54, -0.36, -0.18, 0.02]}, "conductivity_mass_in_electron_masses": {"300 K": [3.2, 3.3, 3.4, 5.2], "600 K": [5.6, 5.6, 5.8, 8.1], "900 K": [8.6, 8.6, 8.8, 12]}, "seebeck_mass_in_electron_masses": {"300 K": [2.8, 2.8, 2.8, 2.0], "600 K": [2.3, 2.3, 2.3, 1.7], "900 K": [1.9, 1.9, 1.8, 1.4]}, "highest_power_factor_over_relaxation_time_1e10_W_per_m_K2_s": {"300 K": 5.0, "600 K": 5.5, "900 K": 4.6}, "doping_at_that_power_factor_per_cm3": {"300 K": 2e+20, "600 K": 3e+20, "900 K": 4e+20}, "seebeck_coefficient_at_that_power_factor_microvolt_per_K": {"300 K": -176, "600 K": -197, "900 K": -202}, "gap_of_these_bands_eV": 2.27}, "structure": {"cell": {"a": 12.064, "b": 12.419, "c": 4.135, "beta": 97.69}, "sites": [["N", "4g", 0, 0.2146, 0], ["H", "8j", 0.1475, 0.2228, 0.8], ["H", "8j", 0.1551, 0.4202, 0.7921], ["Pb", "2a", 0, 0, 0], ["C", "4g", 0, 0.4405, 0], ["C", "8j", 0.0823, 0.2701, 0.8902], ["C", "8j", 0.0856, 0.3815, 0.8858], ["Br", "4i", 0.1825, 0, 0.5722]], "relaxed_in": "r²SCAN+rVV10", "starting_structure": "a measured one from the Crystallography Open Database"}, "ground_state": {"method": "r²SCAN+rVV10", "program": "dft", "energy_above_hull_meV_per_atom": 192, "magnetic_order": "none"}, "notes_on_the_results": {"notes": ["The bands have a gap of 2.27 eV, against a gap of 2.31 eV without spin–orbit coupling.", "Within 0.3 eV of their bottom, the conduction bands have minima at the zone-boundary point k = (1, 0, −0.5) (one valley). Here k is in the reciprocal axes of the conventional cell. Valleys with a barrier of under 15 meV between them count as one. Where two bands cross, the interpolation can make the crossing look like a valley.", "The sums count the calculated bands' states within 1.2 eV of the band edges, with BoltzTraP2's limit on the Fermi function's argument (fd._FD_XMAX) set to 60. For the second set, our script finds the mean squared velocity at each energy in bins of 0.005 meV, on up to eight randomly shifted k-meshes.", "BoltzTraP2 interpolated the bands from 2,674 k-points that symmetry leaves distinct, and misses further points near the edges by about 1 meV. The crystal's lattice planes lie up to 8.6 Å apart, so each k-point near a band edge was put on a line of 16 across the zone, at right angles to those planes. As a check, the sums were repeated with lines of half as many, with other random shifts. That changes the given tables of Seebeck coefficients and conductivities by 3% or less, with a coefficient's size taken as at least 86 μV/K and at most 500."]}, "run_times": {"this_property": ["r²SCAN single point (23 atoms, 40 k-points): 11 s on 4 vCPUs (AMD EPYC).", "r²SCAN single point (23 atoms, 135 k-points): 8 s on 16 vCPUs (AMD EPYC).", "r²SCAN single point with band energies, 3 runs (23 atoms, 40 k-points): from 7 s (bands at 40 k-points) to 12 s (bands at 34 k-points) on 16 vCPUs (AMD EPYC), summing to 27 s.", "r²SCAN+SOC single point with band energies, 2 runs (23 atoms, 40 k-points): 16 s (bands at 42 k-points) and 35 s (bands at 215 k-points) on 16 vCPUs (AMD EPYC).", "r²SCAN+SOC single point with band energies, 10 runs (23 atoms, 40 k-points): from 44 s (bands at 246 k-points) to 2.3 min (bands at 247 k-points) on 16 vCPUs (Intel Xeon), summing to 15 min.", "BoltzTraP2, band interpolation and Boltzmann transport, 2 runs (23 atoms, 5 bands): 22 s (1,294 irreducible k-points) and 68 s (2,674 irreducible k-points) on 4 vCPUs (Intel Xeon).", "BoltzTraP2, band interpolation and search for valleys (23 atoms, 5 bands, 217 irreducible k-points): 2 s on 4 vCPUs (Intel Xeon).", "Together these used 4.5 vCPU-hours."]}}